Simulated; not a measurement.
{"material": "amorphous Fe₇₃Nb₁₄Ta₁₃", "nominal_atomic_percent": {"Fe": 73.0, "Nb": 14.0, "Ta": 13.0}, "how_its_cells_were_made": "The learned potential PET-OMat-S 1.0 cooled 4 melts of about 100 atoms (starting temperature 1800 to 2000 K) at 14 to 16 K/ps, with its pressure corrected to DFT's, to 45% of their starting temperature, and then to 300 K in a few ps. VASP, in r²SCAN at one k-point, with collinear spin from a ferromagnetic start, then relaxed each glass's atoms and volume at 0 K. So fast a quench leaves more disorder than a real glass has, and the composition may really crystallise or unmix.", "cell": "Number 3 of 4. One cell's values scatter about the glass's.", "atoms_in_the_cell": {"Fe": 71, "Nb": 13, "Ta": 13}, "structure": {"method": "A learned potential's quench, relaxed in r²SCAN by VASP.", "cubic_cell_side_angstrom": 10.942, "positions_angstrom": {"Fe": [[4.88, 6.12, 0.41], [10.42, 3.94, 9.12], [10.71, 1.74, 0.14], [1.63, 3.74, 3.22], [3.75, 1.74, 9.78], [7.01, 10.56, 9.7], [3.61, 5.27, 4.16], [4.57, 3.61, 0.49], [6.71, 2.48, 1.73], [5.8, 8.74, 8.78], [0.74, 6.25, 0.2], [1.59, 4.3, 7.59], [1.61, 7.82, 9.67], [8.0, 9.19, 2.22], [1.04, 0.89, 5.12], [10.07, 8.55, 3.6], [2.63, 0.86, 6.91], [2.25, 2.68, 0.95], [9.36, 10.32, 9.64], [4.66, 1.7, 5.42], [5.63, 8.54, 0.52], [5.2, 4.57, 9.1], [7.79, 0.48, 3.07], [6.73, 4.56, 0.35], [3.85, 2.89, 7.72], [8.3, 0.81, 0.42], [8.7, 3.22, 0.09], [8.22, 8.05, 8.6], [10.26, 8.19, 10.39], [2.98, 7.47, 5.06], [0.81, 8.65, 1.19], [10.04, 0.34, 3.77], [10.43, 9.89, 5.64], [9.09, 1.24, 5.84], [4.2, 8.21, 6.97], [5.87, 5.01, 2.87], [7.96, 8.59, 10.9], [4.37, 3.08, 3.12], [4.11, 7.04, 9.17], [2.04, 7.1, 7.51], [7.0, 6.81, 1.49], [0.64, 10.28, 9.93], [8.91, 3.49, 6.9], [6.31, 10.79, 1.2], [6.42, 8.74, 6.19], [1.48, 5.26, 5.29], [6.23, 6.45, 7.43], [7.63, 7.24, 3.82], [0.11, 6.12, 8.77], [8.33, 4.68, 2.43], [8.63, 5.87, 7.82], [4.6, 10.44, 10.46], [6.59, 6.61, 9.82], [1.94, 9.55, 6.26], [6.58, 0.24, 5.39], [8.75, 7.68, 6.06], [5.3, 4.09, 5.45], [5.49, 6.78, 5.11], [9.98, 5.84, 4.04], [0.18, 0.23, 7.53], [4.13, 10.0, 2.16], [10.43, 5.29, 6.5], [2.91, 1.11, 3.31], [0.69, 1.58, 2.49], [7.61, 4.09, 8.97], [5.4, 0.83, 3.32], [0.17, 2.57, 6.82], [9.23, 2.22, 2.24], [8.27, 9.66, 4.69], [6.14, 9.38, 3.53], [4.39, 1.37, 1.2]], "Nb": [[10.72, 8.66, 7.92], [10.15, 10.39, 1.38], [6.26, 2.04, 10.08], [3.78, 5.47, 6.86], [3.04, 5.12, 1.64], [8.97, 5.82, 10.5], [6.66, 2.38, 7.15], [5.1, 0.17, 7.73], [10.27, 3.25, 4.4], [1.39, 1.88, 9.13], [1.6, 9.6, 3.46], [2.79, 9.78, 8.7], [2.55, 4.92, 9.82]], "Ta": [[10.86, 4.21, 1.38], [7.81, 5.2, 5.35], [1.39, 6.71, 2.94], [8.16, 10.32, 7.32], [4.48, 7.47, 2.91], [0.46, 7.52, 5.46], [7.14, 2.67, 4.27], [3.05, 8.05, 0.61], [9.14, 1.73, 8.75], [9.62, 7.07, 1.79], [4.11, 10.03, 5.01], [2.61, 3.06, 5.4], [2.16, 0.09, 0.74]]}}, "density": {"method": "The volume that VASP's r²SCAN gave after the learned potential's quench.", "known_error": "Against 31 measured amorphous metals it was 3% high on average, and its root-mean-square error in a change was 9%.", "g_per_cm3": 9.54}}